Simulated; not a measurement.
{"material": "amorphous Si₆₅B₂₉Y₆ oxynitride with 38% N", "nominal_atomic_percent": {"B": 11.45, "N": 23.0, "O": 37.53, "Si": 25.66, "Y": 2.37}, "how_its_cells_were_made": "The learned potential PET-MAD-S 1.6 cooled 6 melts of about 100 atoms (starting temperature 3700 to 4100 K) at 100 to 110 K/ps, with its pressure corrected to DFT's, to 45% of their starting temperature, and then to 300 K in a few ps. VASP, in r²SCAN+rVV10 without spin, then relaxed each glass's atoms and volume at 0 K. Springs kept the hot anions from pairing. So fast a quench leaves more disorder than a real glass has, and the composition may really crystallise or unmix.", "caution": "Some of these results are doubtful; see the notes after them.", "cell": "Number 4 of 6. One cell's values scatter about the glass's.", "atoms_in_the_cell": {"B": 12, "N": 23, "O": 38, "Si": 25, "Y": 3}, "structure": {"method": "A learned potential's quench, last relaxed in r²SCAN+rVV10 by our DFT code.", "cubic_cell_side_angstrom": 10.773, "positions_angstrom": {"B": [[6.32, 1.96, 4.48], [1.22, 9.63, 7.01], [4.78, 6.69, 3.99], [4.53, 6.06, 7.45], [4.86, 1.48, 2.38], [6.92, 5.66, 3.58], [0.88, 3.98, 5.48], [7.36, 5.62, 1.31], [1.21, 5.21, 3.4], [3.17, 0.19, 4.81], [2.36, 9.49, 2.73], [9.71, 4.8, 0.87]], "N": [[3.27, 9.84, 3.77], [2.48, 5.62, 3.0], [6.01, 2.44, 10.06], [2.77, 1.54, 4.74], [3.86, 10.29, 5.97], [1.45, 7.31, 9.8], [1.18, 3.87, 4.1], [7.2, 0.94, 5.0], [5.66, 5.5, 4.22], [2.46, 8.39, 1.71], [0.68, 5.87, 7.64], [9.75, 10.76, 1.19], [1.92, 10.65, 7.78], [1.65, 3.51, 6.59], [5.49, 2.1, 3.38], [0.9, 9.93, 10.4], [3.85, 1.28, 1.56], [10.51, 7.99, 0.81], [8.99, 2.18, 6.94], [8.73, 9.12, 4.57], [3.44, 6.57, 7.84], [5.72, 5.45, 7.01], [4.54, 10.65, 8.91]], "O": [[7.11, 7.36, 8.52], [7.21, 4.77, 9.11], [10.75, 5.8, 3.18], [4.34, 7.47, 5.04], [7.04, 6.45, 2.39], [10.76, 5.26, 0.11], [6.42, 1.32, 7.61], [2.95, 3.53, 0.76], [6.51, 3.1, 5.48], [9.51, 6.94, 9.2], [8.12, 5.22, 4.0], [8.53, 5.73, 7.02], [1.13, 10.19, 2.71], [4.01, 3.81, 5.47], [0.18, 9.86, 6.12], [1.25, 1.79, 1.62], [7.07, 0.28, 10.0], [2.19, 1.49, 9.94], [6.49, 4.72, 0.81], [1.52, 8.32, 7.2], [10.38, 4.58, 5.71], [7.72, 1.84, 1.39], [7.47, 10.44, 2.71], [8.92, 8.82, 7.34], [10.15, 7.25, 5.61], [10.51, 0.9, 8.89], [10.64, 3.5, 8.63], [9.66, 3.72, 1.6], [8.78, 9.25, 9.89], [2.21, 4.44, 9.25], [4.58, 7.12, 2.71], [5.99, 9.28, 4.52], [3.7, 1.85, 7.32], [8.66, 5.78, 0.93], [9.79, 1.33, 3.14], [8.72, 2.42, 9.8], [3.31, 6.11, 0.53], [4.66, 4.69, 9.72]], "Si": [[8.55, 0.69, 2.13], [9.69, 8.84, 5.91], [8.53, 8.15, 8.74], [1.46, 8.47, 0.31], [7.37, 10.1, 4.32], [5.5, 4.46, 5.59], [0.26, 0.63, 2.16], [1.14, 4.26, 8.06], [6.09, 4.1, 10.08], [3.15, 6.8, 2.0], [7.19, 5.84, 7.91], [10.04, 9.54, 0.09], [7.51, 1.73, 6.53], [1.22, 0.37, 9.23], [3.63, 0.18, 7.57], [2.61, 1.9, 0.66], [4.41, 9.11, 4.86], [1.87, 7.06, 8.13], [10.67, 6.77, 10.31], [3.23, 4.75, 10.44], [2.99, 2.55, 6.08], [9.66, 2.23, 8.47], [7.49, 1.75, 10.56], [5.8, 0.88, 9.09], [10.11, 5.93, 6.59]], "Y": [[3.19, 3.32, 3.21], [9.66, 3.64, 3.7], [9.29, 7.27, 3.07]]}}, "density": {"method": "The volume that VASP's r²SCAN+rVV10 gave after the learned potential's quench.", "known_error": "It was 4% from the measured density (root mean square) in 45 oxide glasses and dense films.", "g_per_cm3": 2.69}, "thermal_conductivity": {"method": "Calculated by the harmonic theory of Allen and Feldman, in r²SCAN+rVV10 without spin, by our plane-wave PAW DFT code. That relaxed the cell's atoms again at its volume, to 0.003 eV/Å, and found its force constants by perturbation theory, at 500 eV and Γ. They were interpolated to 4×4×4 wavevectors, with the long-ranged forces of the Born charges. A mode's diffusivity sums its couplings to the others by the heat flux, and we gave that sum's delta function a Gaussian's standard deviation of 1.7 meV, which is four spacings of the lower half of the modes. The modes have Bose–Einstein statistics, and the structure is frozen at every temperature. Anharmonicity, the long free paths of sound waves, any electrons' heat and a film's interfaces are left out.", "known_error": "It usually reads low, and it failed its check on films. For about 55 bulk oxide glasses at room temperature, it gave a median 0.8 of the measured value, and 0.65 to 1.1 for eight in ten. About a quarter of those were measured as diffusivities, which we multiplied by our own heat capacities. For 19 oxide and nitride films the median was 0.8 too, but that range was 0.5 to 1.6, and it predicted the changes between one laboratory's films no better than assuming none. In–Zn and In–Ga–Zn oxides read 0.45 to 0.75, and no oxide of Hf or Zr could be checked. Other temperatures are nearly unchecked, and the cold values can be much lower still, as Si₃N₄'s was at 100 K.", "at_300_k_w_per_m_k": 0.943, "along_x_y_and_z_at_300_k_w_per_m_k": [1.05, 0.862, 0.914], "by_temperature_w_per_m_k": {"100 K": 0.421, "150 K": 0.616, "200 K": 0.758, "250 K": 0.863, "300 K": 0.943, "400 K": 1.05, "500 K": 1.12, "600 K": 1.17}}, "dielectric_response": {"method": "Perturbation theory in r²SCAN+rVV10 by our DFT code, on a shifted 2×2×2 mesh, with the ions' part from the harmonic modes at Γ. One soft mode can dominate that part in a cell.", "known_error": "These weren't themselves checked against measurements. In 356 oxide cells both constants were a median 2% above those of a method in VASP, whose static constant erred by about 25% against measured oxides. That one was 1.6 to 1.8 times too high for five of nine films with much La or Zr, and only 0.4 to 0.6 of the four highest measured constants, those of Nb₂O₅, SrTa₂O₆, LaLuO₃ and a bismuth borate.", "electronic_dielectric_constant": 2.95, "static_dielectric_constant": 6.24, "mean_born_charges_e": {"B": 2.04, "N": -2.12, "O": -1.8, "Si": 3.28, "Y": 3.51}}, "notes_on_the_results": {"caution": ["In this cell, as last relaxed in r²SCAN+rVV10 by our DFT code, boron has only two neighbours within 2 Å at 2 of 12 sites. The learned potential's fast quench often leaves such atoms, which a real glass needn't have. In r²SCAN+rVV10, cells with them typically have a harmonic mode at 1,800 to 2,100 cm⁻¹, which cells without them lack."]}, "run_times": ["r²SCAN+rVV10 relaxation, perturbation theory with a field and Allen–Feldman sums in our DFT code (101 atoms): 374 s on 16 vCPUs (AMD EPYC)."]}